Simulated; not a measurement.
{"formula": "Ce2NCl3", "space_group": "Ibam", "property": "effective masses", "method": {"name": "r²SCAN+U without spin–orbit coupling or phonons, as the bare bands' conductivity masses, averaged over each edge's carriers at 300 K", "program": "The DFT code and BoltzTraP2 26.3.1"}, "notes": ["A carrier's mass is the harmonic mean over directions.", "The distance to the next band is the least at one k-point, among the states within 0.1 eV of the edge.", "The moments are held in their order, which a real crystal may have lost at 300 K. Another order, even of nearly the same energy, can halve or double a heavy mass.", "Values are capped at 50 mₑ. A heavier mass is only rough, and the interpolation's noise can make it far too light.", "These masses can depend strongly on the U, and with the same U two codes differed by a quarter in one of our tests. Real carriers in such a crystal may hop as small polarons, which are left out.", "Coordinates of k are in the reciprocal axes of the conventional cell.", "The remaining notes are on the crystal's structure and ground state.", "In our tests on UO₂, CeO₂ and CeF₃, the gap in r²SCAN+U was about 1 to 3 eV too narrow (against the measured gaps in Chen and Kaltsoyannis, J. Phys. Chem. C 126, 11426, 2022; Lukens et al., Chemical Science, 2023; and Itoh et al., Journal of Luminescence, 2009).", "r²SCAN+U can choose the wrong magnetic order, or give one to a crystal that really has none."], "caution": "Some of these results are doubtful; see the notes after them.", "structure": {"cell": {"a": 6.892, "b": 13.721, "c": 6.112}, "sites": [["Ce", "8j", 0.1756, 0.0935, 0], ["N", "4a", 0, 0, 0.25], ["Cl", "4b", 0.5, 0, 0.25], ["Cl", "8j", 0.1851, 0.8021, 0]], "relaxed_in": "r²SCAN+U (U = 1 eV on Ce)", "starting_structure": "a measured one from the Crystallography Open Database"}, "values": {"electron_mass_mₑ": "over 50", "electron_masses_by_direction_mₑ": {"along a": "over 50", "along b": "over 50", "along c": "over 50"}, "electron_density_of_states_mass_mₑ": 43, "effective_density_of_conduction_states_at_300_K_per_cm3": 7.1e+21, "conduction_bottom_at": "zone-boundary point k = (0, 1, 0)", "distance_to_the_next_conduction_band_of_its_spin_eV": 0.0, "hole_mass_mₑ": "over 50", "hole_masses_by_direction_mₑ": {"along c": "over 50", "along b": "over 50", "along a": "over 50"}, "hole_density_of_states_mass_mₑ": 49, "effective_density_of_valence_states_at_300_K_per_cm3": 8.7e+21, "valence_top_at": "Γ", "distance_to_the_next_valence_band_of_its_spin_eV": 0.0}, "ground_state": {"method": "r²SCAN+U", "program": "dft", "energy_above_hull_meV_per_atom": 0, "magnetic_order": "antiferromagnetic", "kind_of_order_is_decided_in_this_method": false}, "notes_on_the_results": {"notes": ["Electrons, whose edge lies at the zone-boundary point k = (0, 1, 0): 78 mₑ along a, 100 along b and 120 along c, with a harmonic mean of 96. Their density-of-states mass, with all bands and valleys, is 43.2 mₑ. Two bands of one spin meet at the edge.", "Holes, whose edge lies at Γ: 410 mₑ along c, 1000 along b and 1500 along a, with a harmonic mean of 730. Their density-of-states mass, with all bands and valleys, is 49.3 mₑ. At the edge's own wavevector, the next band of its spin lies 0.02 eV lower. Among the states within 0.1 eV of the edge, that vertical distance falls to zero.", "HSE06 puts the conduction bottom at Γ, so the electrons' masses may differ from these.", "The gap of these bands, 1.96 eV, is well under HSE06's, 3.84, so their edges may be other states than the real ones, or have other shapes.", "The conduction band may be cerium's 4f, which r²SCAN misplaces.", "The remaining notes are on the crystal's structure and ground state.", "The magnetic order is undecided, since the lowest states are too close to rank with confidence.", "The gap depends on the order: in r²SCAN+U and on the same k-points, another state, with a net moment of 1.0 μB per formula unit, has a gap that is 0.13 eV narrower."], "on_the_method": {"known_error": "We have no test on magnets or on bands as narrow as its electrons' and holes', whose masses depend strongly on the functional and the U, and whose real carriers often hop as small polarons."}}, "run_times": {"this_property": ["r²SCAN+U single point with band energies, 4 runs (12 atoms, 128 k-points, spin-polarised): from 42 s (bands at 52 k-points) to 1.8 min (bands at 320 k-points) on 16 vCPUs (AMD EPYC), summing to 4.9 min.", "r²SCAN+U single point with band energies (12 atoms, 128 k-points, bands at 1 k-point, spin-polarised): 2.1 min on 4 vCPUs (AMD EPYC).", "BoltzTraP2, band interpolation and Boltzmann transport (12 atoms, 20 bands, 52 irreducible k-points): 6 s on 4 vCPUs (Intel Xeon).", "Together these used 88 vCPU-minutes."]}}